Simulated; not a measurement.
{"formula": "Ni3(PO4)(P2O7)", "space_group": "P2_1/c", "property": "orbital make-up of the electronic states", "method": {"name": "r²SCAN+U (U = 2.4 eV on Ni), with Löwdin's projections of the states", "program": "our DFT code", "known_error": "In our tests on eleven compounds of Cr to Ni, VASP's U, which acts on other orbitals than our DFT code's, gave the d states 1 to 9 points more of the valence edge, in one made the lowest empty state another band's, and moved the d states' centre up by up to 0.4 eV and the anion's p down by up to 0.6 in the five where those were compared, while another choice of orbitals often changes a share by 10 to 60% of itself."}, "notes": ["Our DFT code projects the states on free atoms' orbitals, made orthogonal by Löwdin's method, and our own script averages over energy, so counts and shares are approximate.", "A shell's centre is the mean energy of the middle 80% of its filled states, over all its element's atoms, and its marks are the means around their 10% and 90% points. Its count includes its share of the bonds, so a formally empty shell has one too.", "What a shell has below the lowest energy that is counted, as in the 2s bands of N, O and F, is left out, so its count can be short.", "Energies are from the valence-band top, and states are counted down to −12 eV. A shell may have gaps between its marks, so its centre is a mean and needn't be a level. Weight in a distant band can pull a mark far out, and the centre too.", "The U lowers the filled states of the shell that it acts on and raises the empty ones, so these figures depend on its size.", "The shares of the highest filled and the lowest empty state are means over any states that are degenerate with them. Those within 0.3 eV can differ, since a flatter band nearby can outweigh that state.", "The rest of the states lies in shells that aren't named, such as most elements' outer s, or in no orbital, as between the atoms. Most metals' empty p shells aren't projected on, so their neighbours' counts and shares take in part of that weight.", "The remaining notes are on the crystal's structure and ground state.", "In our tests on oxides of divalent Mn or Ni, the gap in r²SCAN with a U was mostly too narrow, by up to 1.8 eV.", "r²SCAN+U can choose the wrong magnetic order, or give one to a crystal that really has none."], "caution": "The crystal's structure or ground state is in some doubt; see the notes after the results.", "values": {"filled_shells": {"Ni 3d": {"electrons_per_atom": 8.1, "centre_eV": -2.8, "lower_mark_eV": -5.6, "upper_mark_eV": -0.9}, "P 3p": {"electrons_per_atom": 1.1, "centre_eV": -5.56, "lower_mark_eV": -8.3, "upper_mark_eV": -2.0}, "O 2p": {"electrons_per_atom": 5.0, "centre_eV": -3.43, "lower_mark_eV": -7.1, "upper_mark_eV": -0.8}}, "shares_within_0.3_eV_of_the_valence_band_top_percent": {"O 2p": 76, "Ni 3d": 21, "P 3p": 1, "the rest": 2}, "shares_within_0.3_eV_of_the_conduction_band_bottom_percent": {"O 2p": 71, "Ni 3d": 27, "P 3p": 1, "the rest": 2}, "shares_of_the_highest_filled_state_percent": {"O 2p": 69, "Ni 3d": 29, "P 3p": 1, "the rest": 2}, "shares_of_the_lowest_empty_state_percent": {"O 2p": 70, "Ni 3d": 27, "P 3p": 1, "the rest": 2}}, "structure": {"cell": {"a": 9.633, "b": 9.359, "c": 10.075, "beta": 120.47}, "sites": [["Ni", "4e", 0.0845, 0.1257, 0.2645], ["Ni", "4e", 0.0977, 0.6351, 0.6027], ["Ni", "4e", 0.2675, 0.1333, 0.6254], ["P", "4e", 0.1151, 0.6677, 0.9336], ["P", "4e", 0.2339, 0.0799, 0.9217], ["P", "4e", 0.4052, 0.0567, 0.2501], ["O", "4e", 0.0415, 0.2366, 0.5719], ["O", "4e", 0.0773, 0.0105, 0.9134], ["O", "4e", 0.1023, 0.7304, 0.7865], ["O", "4e", 0.1175, 0.506, 0.9391], ["O", "4e", 0.228, 0.2421, 0.9361], ["O", "4e", 0.2429, 0.7402, 0.0829], ["O", "4e", 0.2446, 0.0048, 0.2396], ["O", "4e", 0.2488, 0.0282, 0.7903], ["O", "4e", 0.3775, 0.0235, 0.0798], ["O", "4e", 0.4066, 0.2157, 0.2717], ["O", "4e", 0.4522, 0.0274, 0.6392]], "relaxed_in": "r²SCAN+U (U = 2.4 eV on Ni)", "starting_structure": "a calculated one from the Materials Project"}, "ground_state": {"method": "r²SCAN+U", "program": "our DFT code", "energy_above_hull_meV_per_atom": 69, "magnetic_order": "antiferromagnetic"}, "notes_on_the_results": {"notes": ["The remaining notes are on the crystal's structure and ground state.", "The electrons with a U may settle in several states, and this is the lowest that a search found in this cell."]}, "run_times": {"this_property": ["Our DFT code, r²SCAN+U single point with density of states (68 atoms, 48 k-points, 294-point k-mesh for the density of states, spin-polarised): 70 min on 16 vCPUs (Intel Xeon)."]}}